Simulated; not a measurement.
{"formula": "TlVO2(SO4)·3H2O", "space_group": "P2_1", "property": "elastic stiffness", "method": {"name": "r²SCAN, from the stresses under strains of about 1% with the atoms relaxed, at 0 K", "program": "dft", "known_error": "In our tests of r²SCAN on semiconductors and insulators without moments, the bulk modulus was typically 6% from the measured one (167 crystals), and the shear modulus 4%, mostly too high (57)."}, "notes": ["The constants are the independent ones, in Voigt's notation, with x along a and y in the plane of a and b.", "The first three moduli are a polycrystal's, as Hill's means of Reuss's and Voigt's bounds, and they give the sound speeds and the Debye temperature. The hydrostatic bulk modulus is a single crystal's, in the limit of zero pressure. The minimum conductivity is Cahill's estimate of what vibrations alone would carry in the same solid fully disordered, at high temperature, and isn't the crystal's.", "An elastically stable crystal can still have unstable vibrations.", "The values leave out spin–orbit coupling.", "The remaining notes are on the crystal's structure and ground state.", "In our tests on thirteen oxides of pentavalent V, the gap in r²SCAN was from 13% narrower than the measured one to 30% wider, and more often wider."], "structure": {"cell": {"a": 6.212, "b": 9.797, "c": 6.703, "beta": 107.99}, "sites": [["Tl", "2a", 0.1794, -0.0034, 0.1784], ["V", "2a", 0.123, 0.3418, 0.3765], ["H", "2a", 0.0266, 0.1083, 0.6489], ["H", "2a", 0.1906, 0.613, 0.2675], ["H", "2a", 0.2794, 0.5499, 0.6921], ["H", "2a", 0.3252, 0.4161, 0.8177], ["H", "2a", 0.3897, 0.6881, 0.076], ["H", "2a", 0.4694, 0.1968, 0.6903], ["S", "2a", 0.4141, 0.847, 0.7346], ["O", "2a", 0.0449, 0.2895, 0.137], ["O", "2a", 0.0681, 0.5538, 0.2881], ["O", "2a", 0.1821, 0.2006, 0.5164], ["O", "2a", 0.1787, 0.8725, 0.5882], ["O", "2a", 0.2258, 0.4559, 0.6887], ["O", "2a", 0.3777, 0.7097, 0.2134], ["O", "2a", 0.4402, 0.3886, 0.3977], ["O", "2a", 0.4419, 0.7019, 0.7885], ["O", "2a", 0.4609, 0.9341, 0.9186]], "relaxed_in": "r²SCAN", "starting_structure": "a calculated one from the Materials Project"}, "values": {"bulk_modulus_GPa": 36.6, "shear_modulus_GPa": 18.2, "young_modulus_GPa": 46.7, "poisson_ratio": 0.29, "elastically_stable": true, "elastic_constants_GPa": {"C11": 143, "C12": 15.7, "C13": 27.0, "C22": 44.8, "C23": 20.7, "C33": 50.7, "C44": 12.8, "C55": 16.5, "C66": 15.4, "C15": -4.8, "C25": -3.1, "C35": 3.6, "C46": -1.8}, "density_g_per_cm3": 3.74, "hydrostatic_bulk_modulus_GPa": 32.7, "bulk_modulus_bounds_GPa": [32.7, 40.6], "shear_modulus_bounds_GPa": [15.7, 20.6], "universal_anisotropy_index": 1.8, "bulk_over_shear_modulus": 2.02, "young_moduli_along_x_y_z_GPa": [125, 35.0, 36.4], "linear_compressibilities_along_x_y_z_per_TPa": [3.13, 16.1, 11.4], "longitudinal_sound_speed_km_per_s": 4.03, "transverse_sound_speed_km_per_s": 2.2, "mean_sound_speed_km_per_s": 2.46, "debye_temperature_K": 331, "minimum_lattice_thermal_conductivity_W_per_m_K": 0.96}, "ground_state": {"method": "r²SCAN", "program": "dft", "energy_above_hull_meV_per_atom": 1, "magnetic_order": "none"}, "run_times": {"this_property": ["r²SCAN relaxation in a fixed cell for the elastic constants, 9 runs (36 atoms, 48 k-points): from 15 s (1 step) to 91 s (7 steps) on 16 vCPUs, summing to 7.8 min."]}}